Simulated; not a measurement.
{"formula": "Ba5Sb2AsO", "space_group": "Cmc2_1", "property": "orbital make-up of the electronic states", "method": {"name": "r²SCAN+rVV10, with Löwdin's projections of the states", "program": "our DFT code", "known_error": "In our tests on 61 crystals, our DFT code and VASP agreed within 0.05 eV on a centre and 1 point on a share nine times in ten, but another choice of orbitals often changes a share by 10 to 60% of itself, and typically moves a centre by 0.1 eV, or by 0.3 for an early metal's d and 0.7 for a metal's p."}, "notes": ["Our DFT code projects the states on free atoms' orbitals, made orthogonal by Löwdin's method, and our own script averages over energy, so counts and shares are approximate.", "A shell's centre is the mean energy of the middle 80% of its filled states, over all its element's atoms, and its marks are the means around their 10% and 90% points. Its count includes its share of the bonds, so a formally empty shell has one too.", "What a shell has below the lowest energy that is counted, as in the 2s bands of N, O and F, is left out, so its count can be short.", "Energies are from the valence-band top, and states are counted down to −12 eV, or −17 for Ba 5p, Sb 5s and As 4s. A shell may have gaps between its marks, so its centre is a mean and needn't be a level. Weight in a distant band can pull a mark far out, and the centre too.", "The shares of the highest filled and the lowest empty state are means over any states that are degenerate with them. Those within 0.3 eV can differ, since a flatter band nearby can outweigh that state.", "The rest of the states lies in shells that aren't named, such as most elements' outer s, or in no orbital, as between the atoms. Most metals' empty p shells aren't projected on, so their neighbours' counts and shares take in part of that weight.", "The empty d shell of Ba is projected on for the shares, and not for the counts.", "The d shell of Ba is wide enough to take in part of the neighbours' states, so its weight in the filled states can be too high.", "These states are calculated without spin–orbit coupling, which would split Ba 5p and Sb 5p.", "The remaining notes are on the crystal's structure and ground state.", "r²SCAN+rVV10 can choose the wrong magnetic order, or give one to a crystal that really has none."], "caution": "The crystal's structure or ground state is in some doubt; see the notes after the results.", "values": {"filled_shells": {"Ba 5p": {"electrons_per_atom": 5.9, "centre_eV": -13.58, "lower_mark_eV": -14.0, "upper_mark_eV": -12.9}, "Sb 5s": {"electrons_per_atom": 1.8, "centre_eV": -8.17, "lower_mark_eV": -8.8, "upper_mark_eV": -8.0}, "Sb 5p": {"electrons_per_atom": 4.7, "centre_eV": -1.37, "lower_mark_eV": -2.2, "upper_mark_eV": -0.7}, "As 4s": {"electrons_per_atom": 1.8, "centre_eV": -9.58, "lower_mark_eV": -10.4, "upper_mark_eV": -8.8}, "As 4p": {"electrons_per_atom": 4.6, "centre_eV": -1.48, "lower_mark_eV": -2.4, "upper_mark_eV": -0.6}, "O 2p": {"electrons_per_atom": 5.3, "centre_eV": -2.96, "lower_mark_eV": -3.3, "upper_mark_eV": -2.3}}, "shares_within_0.3_eV_of_the_valence_band_top_percent": {"Sb 5p": 33, "Ba 5d": 31, "As 4p": 27, "Sb 5s": 1, "As 4s": 1, "the rest": 6}, "shares_within_0.3_eV_of_the_conduction_band_bottom_percent": {"Ba 5d": 41, "As 4p": 26, "Sb 5p": 25, "Sb 5s": 1, "As 4s": 1, "the rest": 6}, "shares_of_the_highest_filled_state_percent": {"Sb 5p": 37, "As 4p": 29, "Ba 5d": 27, "Sb 5s": 1, "O 2p": 1, "As 4s": 1, "the rest": 5}, "shares_of_the_lowest_empty_state_percent": {"Ba 5d": 44, "As 4p": 25, "Sb 5p": 23, "Sb 5s": 1, "As 4s": 1, "the rest": 6}}, "structure": {"cell": {"a": 5.092, "b": 19.444, "c": 12.717}, "sites": [["Ba", "4a", 0, 0.0465, 0], ["Ba", "4a", 0, 0.1385, 0.2817], ["Ba", "4a", 0, 0.142, 0.6629], ["Ba", "4a", 0, 0.2396, 0.9478], ["Ba", "4a", 0, 0.4976, 0.2319], ["Sb", "4a", 0, 0.3262, 0.6031], ["Sb", "4a", 0, 0.4143, 0.9763], ["As", "4a", 0, 0.3425, 0.3431], ["O", "4a", 0, -0.0149, 0.6953]], "relaxed_in": "r²SCAN+rVV10", "starting_structure": "a calculated one from the Alexandria database"}, "ground_state": {"method": "r²SCAN+rVV10", "program": "our DFT code", "energy_above_hull_meV_per_atom": 78, "magnetic_order": "antiferromagnetic"}, "notes_on_the_results": {"notes": ["The highest energy at which Ba 5p holds most of the states is −12.35 eV, and the next band begins 2.50 eV above that.", "The remaining notes are on the crystal's structure and ground state.", "The crystal's relaxation moved far from the starting structure.", "In r²SCAN+rVV10, a gap as narrow as this crystal's is often half the real one, or less."]}, "run_times": {"this_property": ["Our DFT code, r²SCAN+rVV10 single point with density of states, 2 runs (36 atoms, 3×3×3 k-mesh, 180-point k-mesh for the density of states, spin-polarised): 21 to 24 min each on 16 vCPUs (AMD EPYC).", "Of these, the runs added for the analysis of the shells (methods run: r²SCAN+rVV10) used 5.5 vCPU-hours.", "Of these, the runs added for the analysis of the band edges (methods run: r²SCAN+rVV10) used 6.4 vCPU-hours.", "A calculation may also rest on runs that weren't added for it."]}}